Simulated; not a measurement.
{"formula": "Er3B5O12", "space_group": "Pmna", "property": "orbital make-up of the electronic states", "method": {"name": "r²SCAN, with Löwdin's projections of the states", "program": "our DFT code", "known_error": "In our tests on 61 crystals, our DFT code and VASP agreed within 0.05 eV on a centre and 1 point on a share nine times in ten, but another choice of orbitals often changes a share by 10 to 60% of itself, and typically moves a centre by 0.1 eV, or by 0.3 for an early metal's d and 0.7 for a metal's p."}, "notes": ["Our DFT code projects the states on free atoms' orbitals, made orthogonal by Löwdin's method, and our own script averages over energy, so counts and shares are approximate.", "A shell's centre is the mean energy of the middle 80% of its filled states, over all its element's atoms, and its marks are the means around their 10% and 90% points. Its count includes its share of the bonds, so a formally empty shell has one too.", "What a shell has below the lowest energy that is counted, as in the 2s bands of N, O and F, is left out, so its count can be short.", "Energies are from the valence-band top, and states are counted down to −12 eV. A shell may have gaps between its marks, so its centre is a mean and needn't be a level. Weight in a distant band can pull a mark far out, and the centre too.", "The shares of the highest filled and the lowest empty state are means over any states that are degenerate with them. Those within 0.3 eV can differ, since a flatter band nearby can outweigh that state.", "The rest of the states lies in shells that aren't named, such as most elements' outer s, or in no orbital, as between the atoms. Most metals' empty p shells aren't projected on, so their neighbours' counts and shares take in part of that weight.", "The d shell of Er is wide enough to take in part of the neighbours' states, so its weight in the filled states can be too high.", "The remaining notes are on the crystal's structure and ground state.", "The measured crystal that matches it was made under high pressure, and may be only metastable at normal pressure.", "Er is calculated as trivalent, with its 4f electrons held in the core, so their moment and levels are left out. Its PAW file is pslibrary's, regenerated with an added f projector that was set by agreement with VASP.", "The gap in r²SCAN is usually too narrow, but the 4f levels that are left out, above all Pr's and Tb's, can really lie inside a wide gap, and make the real one narrower still."], "values": {"filled_shells": {"Er 5d": {"electrons_per_atom": 1.2, "centre_eV": -3.15, "lower_mark_eV": -6.2, "upper_mark_eV": -1.0}, "B 2p": {"electrons_per_atom": 1.0, "centre_eV": -5.43, "lower_mark_eV": -7.9, "upper_mark_eV": -3.2}, "O 2p": {"electrons_per_atom": 4.9, "centre_eV": -3.09, "lower_mark_eV": -6.8, "upper_mark_eV": -0.7}}, "shares_within_0.3_eV_of_the_valence_band_top_percent": {"O 2p": 95, "Er 5d": 3, "B 2p": 1, "the rest": 2}, "shares_within_0.3_eV_of_the_conduction_band_bottom_percent": {"Er 5d": 79, "O 2p": 8, "B 2p": 2, "the rest": 11}, "shares_of_the_highest_filled_state_percent": {"O 2p": 95, "Er 5d": 2, "B 2p": 1, "the rest": 2}, "shares_of_the_lowest_empty_state_percent": {"Er 5d": 72, "O 2p": 8, "B 2p": 1, "the rest": 19}}, "structure": {"cell": {"a": 12.783, "b": 4.592, "c": 12.456}, "sites": [["Er", "4e", 0.1324, 0, 0], ["Er", "8i", 0.1354, -0.0008, 0.3067], ["B", "4f", 0.3384, 0.5, 0], ["B", "4h", 0, 0.4565, 0.6256], ["B", "4h", 0, 0.4619, 0.8498], ["B", "8i", 0.2019, 0.469, 0.1511], ["O", "4g", 0.25, 0.3428, 0.25], ["O", "4h", 0, 0.242, 0.929], ["O", "4h", 0, 0.2417, 0.3611], ["O", "4h", 0, 0.3047, 0.7379], ["O", "8i", 0.0958, 0.335, 0.5738], ["O", "8i", 0.095, 0.3412, 0.1456], ["O", "8i", 0.2042, 0.2217, 0.8484], ["O", "8i", 0.2332, 0.3105, 0.4353]], "relaxed_in": "r²SCAN", "starting_structure": "a measured one from the Crystallography Open Database"}, "ground_state": {"method": "r²SCAN", "program": "our DFT code", "energy_above_hull_meV_per_atom": 10, "magnetic_order_without_4f_moments": "none"}, "run_times": {"this_property": ["Our DFT code, r²SCAN single point with density of states (80 atoms, 54 k-points, 300-point k-mesh for the density of states): 4.2 min on 16 vCPUs (AMD EPYC)."]}}